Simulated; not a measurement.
{"formula": "Ca2HfSe4", "space_group": "Pbam", "property": "orbital make-up of the electronic states", "method": {"name": "r²SCAN+rVV10, with Löwdin's projections of the states", "program": "our DFT code", "known_error": "In our tests on 61 crystals, our DFT code and VASP agreed within 0.05 eV on a centre and 1 point on a share nine times in ten, but another choice of orbitals often changes a share by 10 to 60% of itself, and typically moves a centre by 0.1 eV, or by 0.3 for an early metal's d and 0.7 for a metal's p."}, "notes": ["Our DFT code projects the states on free atoms' orbitals, made orthogonal by Löwdin's method, and our own script averages over energy, so counts and shares are approximate.", "A shell's centre is the mean energy of the middle 80% of its filled states, over all its element's atoms, and its marks are the means around their 10% and 90% points. Its count includes its share of the bonds, so a formally empty shell has one too.", "Energies are from the valence-band top, and states are counted down to −17 eV. A shell may have gaps between its marks, so its centre is a mean and needn't be a level. Weight in a distant band can pull a mark far out, and the centre too.", "The shares of the highest filled and the lowest empty state are means over any states that are degenerate with them. Those within 0.3 eV can differ, since a flatter band nearby can outweigh that state.", "The rest of the states lies in shells that aren't named, such as most elements' outer s, or in no orbital, as between the atoms. Most metals' empty p shells aren't projected on, so their neighbours' counts and shares take in part of that weight.", "The empty d shell of Ca is projected on for the shares, and not for the counts.", "The d shell of Ca is wide enough to take in part of the neighbours' states, so its weight in the filled states can be too high.", "These states are calculated without spin–orbit coupling, which would split Hf 5d and Se 4p.", "The remaining notes are on the crystal's structure and ground state.", "The gap in r²SCAN+rVV10 is typically 20 to 30% too narrow, by our tests."], "values": {"filled_shells": {"Hf 5d": {"electrons_per_atom": 2.5, "centre_eV": null, "lower_mark_eV": null, "upper_mark_eV": -1.6}, "Se 4p": {"electrons_per_atom": 5.0, "centre_eV": -2.25, "lower_mark_eV": -3.8, "upper_mark_eV": -0.8}}, "shares_within_0.3_eV_of_the_valence_band_top_percent": {"Se 4p": 93, "Ca 3d": 3, "Hf 5d": 2, "the rest": 2}, "shares_within_0.3_eV_of_the_conduction_band_bottom_percent": {"Hf 5d": 77, "Se 4p": 8, "Ca 3d": 5, "the rest": 10}, "shares_of_the_highest_filled_state_percent": {"Se 4p": 96, "Ca 3d": 2, "the rest": 2}, "shares_of_the_lowest_empty_state_percent": {"Hf 5d": 75, "Ca 3d": 11, "Se 4p": 4, "the rest": 10}}, "structure": {"cell": {"a": 7.296, "b": 12.196, "c": 4.007}, "sites": [["Ca", "4g", 0.0981, 0.3173, 0], ["Hf", "2b", 0, 0, 0.5], ["Se", "4g", 0.239, 0.0463, 0], ["Se", "4h", 0.1182, 0.7955, 0.5]], "relaxed_in": "r²SCAN+rVV10", "starting_structure": "a calculated one from the Alexandria database"}, "ground_state": {"method": "r²SCAN+rVV10", "program": "our DFT code", "energy_above_hull_meV_per_atom": 53, "magnetic_order": "none"}, "notes_on_the_results": {"notes": ["Part of Hf 5d lies far down, among the s bands, which pull its lower mark down to −10.6 eV, and can pull its centre too, which comes out at −3.42 eV, so neither is given as a value."]}, "run_times": {"this_property": ["Our DFT code, r²SCAN+rVV10 single point with density of states, 2 runs (14 atoms, 72 k-points, 560-point k-mesh for the density of states): 38 to 39 s each on 16 vCPUs (AMD EPYC).", "Of these, the runs added for the analysis of the shells (methods run: r²SCAN+rVV10) used 10 vCPU-minutes.", "Of these, the runs added for the analysis of the band edges (methods run: r²SCAN+rVV10) used 10 vCPU-minutes.", "A calculation may also rest on runs that weren't added for it."]}}